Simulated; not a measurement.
{"formula": "Ag2Au4Zn5", "space_group": "C2/m", "property": "relaxed structure and formation energy", "method": {"name": "r²SCAN", "program": "dft", "known_error": "On alloys and other crystals with few anions or none in our tests, it missed measured formation enthalpies by 0.05 eV per atom and volumes by 1.5% on average. Its competing phases and elements may have used any of our builds. Put on one zero, their energies agreed within 0.13 meV per atom in nine of ten, but about one magnetic run in fifty ended in another state."}, "notes": ["A learned potential took the relaxation's first steps, and DFT finished it. No distortion of lower symmetry was looked for, except any that an order of spins or orbitals brings, so the crystal may be unstable against one.", "The values with spin–orbit coupling rest on a further run, with no atom moved. All the others leave it out.", "The hull is built from a list of measured and predicted phases of these elements, in the same method. Most of those were relaxed by a learned potential and then loosely by DFT, which in a few left the potential's cell as it was.", "In our tests the cohesive energies of 22 transition metals missed by 0.4 eV per atom on average, and a compound carries its elements' errors in proportion.", "The states at the Fermi level are averaged over about 0.1 eV.", "A label such as Au1 counts that element's sites, in the structure's order.", "The formation energy is relative to fcc Ag, fcc Au and hcp Zn.", "Our list of phases has no other structure of this formula, so none was compared."], "structure": {"cell": {"a": 9.388, "b": 5.622, "c": 7.606, "beta": 114.04}, "sites": [["Ag", "4i", 0.409, 0, 0.7124], ["Au", "4i", 0.1168, 0, 0.367], ["Au", "4i", 0.2801, 0, 0.9986], ["Zn", "2a", 0, 0, 0], ["Zn", "8j", 0.1458, 0.2563, 0.6743]], "relaxed_in": "r²SCAN", "before_relaxation": {"source": "a calculated one from the Alexandria database", "space_group": "C2/m", "cell": {"a": 9.169, "b": 6.015, "c": 7.774, "beta": 117.79}, "sites": [["Ag", "4i", 0.4128, 0, 0.6954], ["Au", "4i", 0.082, 0, 0.3674], ["Au", "4i", 0.278, 0, 0.9779], ["Zn", "2a", 0, 0, 0], ["Zn", "8j", 0.1727, 0.282, 0.6798]]}}, "values": {"formation_energy_eV_per_atom": -0.124, "energy_above_hull_meV_per_atom": 64, "cohesive_energy_eV_per_atom": 2.56, "band_gap_eV": 0.0, "states_at_fermi_level_per_eV_per_atom": 0.27, "unenhanced_sommerfeld_coefficient_mJ_per_K2_per_mol_of_atoms": 0.63, "density_g_per_cm3": 12.05, "volume_Å3_per_atom": 16.66, "magnetic_order": "none", "formation_energy_with_spin_orbit_eV_per_atom": -0.129, "band_gap_with_spin_orbit_eV": 0.0, "states_at_fermi_level_with_spin_orbit_per_eV_per_atom": 0.27, "dimensions_of_bonding": 3, "is_polar": false, "nearest_neighbours_Å": {"Au–Zn": 2.55, "Ag–Zn": 2.73}, "neighbours": {"Ag": "8 Zn at 2.73 to 3.45 Å and 5 Au at 2.85 to 2.93 Å", "Au1": "7 Zn at 2.55 to 2.76 Å and 3 Ag (2 at 2.86 and 1 at 2.93 Å)", "Au2": "5 Zn (1 at 2.63, 2 at 2.67 and 2 at 2.69 Å), 2 Ag at 2.85 and 2.89 Å and 2 Au at 2.87 Å", "Zn1": "4 Au (2 at 2.55 and 2 at 2.63 Å) and 4 Ag at 3.45 Å", "Zn2": "5 Au at 2.66 to 2.76 Å, 3 Ag (1 at 2.73, 1 at 2.77 and 1 at 3.09 Å) and 3 Zn (1 at 2.74, 1 at 2.88 and 1 at 2.93 Å)"}, "shortest_distances_of_other_pairs_Å": {"Ag–Ag": 4.0}, "lowest_mixture_of_other_formulas": [{"formula": "AgAuZn", "space_group": "P6_3/mmc", "share_of_atoms": 0.545, "formation_energy_eV_per_atom": -0.169, "structure_is_by_analogy": true}, {"formula": "Au2Zn3", "space_group": "Cmcm", "share_of_atoms": 0.455, "formation_energy_eV_per_atom": -0.211, "structure_is_from": "Alexandria"}], "energy_above_that_mixture_meV_per_atom": 64}, "notes_on_the_results": {"notes": ["No lower state came from starting with parallel spins."]}, "run_times": {"relaxation_and_ground_state": ["The learned potential PET-MAD, first guess at the structure, which DFT may not use (11 atoms): 10 s on 4 vCPUs (AMD EPYC).", "r²SCAN single point, 2 runs (11 atoms): 19 s (60 k-points, spin-polarised) and 23 s (192 k-points, light settings) on 4 vCPUs (Intel Xeon).", "r²SCAN single point, 3 runs (11 atoms): from 6 s (192 k-points, spin-polarised, light settings) to 19 s (486 k-points) on 16 vCPUs, summing to 34 s.", "r²SCAN relaxation, 3 runs (11 atoms): from 7 s (240 k-points, 2 steps) to 35 s (486 k-points, 9 steps) on 16 vCPUs, summing to 70 s.", "r²SCAN single point with band energies (11 atoms, 245 k-points, bands at 320 k-points): 11 s on 16 vCPUs (AMD EPYC).", "r²SCAN single point with density of states (11 atoms, 100 k-points, 800-point k-mesh for the density of states): 18 s on 16 vCPUs (Intel Xeon).", "r²SCAN+SOC single point with density of states (11 atoms, 100 k-points, 800-point k-mesh for the density of states): 60 s on 16 vCPUs (Intel Xeon).", "Together these used 55 vCPU-minutes."]}}